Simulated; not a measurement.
{"formula": "Rb3ScNp2S6", "space_group": "C2/m", "property": "magnetic ordering temperature, exchange couplings and magnons", "method": {"name": "r²SCAN+rVV10 fit to collinear orders' energies, with a classical Monte Carlo", "program": "The DFT code and UppASD 6.0.2", "known_error": "Our tests had too few crystals with such spins to give its error."}, "notes": ["These values belong to the calculated collinear order, which may well not be the real one, and another order would have others.", "The couplings are from the energies of collinear orders, with the relaxed crystal held. 16 runs were made, in cells of up to 24 atoms. The k-meshes have 30 to 63 points.", "The Curie–Weiss temperature is much rougher than an ordering temperature, and can have the wrong sign where couplings compete.", "With the same couplings, quantum spins S would have mean-field and Curie–Weiss temperatures (S + 1)/S times as large as these classical ones.", "The remaining notes are on the crystal's structure and ground state.", "A partly filled 5f shell has several states in r²SCAN, and a calculation can end in one that is up to 0.1 eV per atom above the lowest, with another gap and another ranking of the magnetic orders.", "The ground state's moments on neptunium are the spins alone, without the orbital moments that spin–orbit coupling brings. The real moments on neptunium, and their order, may be quite different, or they may vanish.", "r²SCAN puts the filled 5f levels of neptunium too high and the empty ones too low, so the real gap may be much wider than r²SCAN's.", "With spin–orbit coupling a gap in r²SCAN+rVV10 is usually too narrow, so it needn't be nearer the real one than the gap without.", "r²SCAN+rVV10 can choose the wrong magnetic order, or give one to a crystal that really has none."], "caution": "Some of these results are doubtful; see the notes after them.", "values": {"curie_temperature_K": null}, "structure": {"cell": {"a": 7.033, "b": 12.181, "c": 7.936, "beta": 107.21}, "sites": [["Rb", "2a", 0, 0, 0], ["Rb", "4g", 0, 0.3308, 0], ["Sc", "2d", 0, 0.5, 0.5], ["Np", "4h", 0, 0.1664, 0.5], ["S", "4i", 0.2492, 0, 0.6928], ["S", "8j", 0.2215, 0.3424, 0.6917]], "relaxed_in": "r²SCAN+rVV10", "starting_structure": "a calculated one from the Alexandria database"}, "ground_state": {"method": "r²SCAN+rVV10", "program": "dft", "energy_above_hull_meV_per_atom": 12, "magnetic_order": "ferromagnetic", "kind_of_order_is_decided_in_this_method": false}, "notes_on_the_results": {"notes": ["The fit is too poor for any of the figures below to be given as a value. Such a misfit comes from couplings of more than two spins, from orbitals that are filled differently in different orders, or from longer couplings than could be fitted.", "They are fitted to E = −Σ J e·e over pairs of unit vectors, so a positive J favours parallel spins. There are 7 couplings, out to 8.1 Å, which take in those of longer bonds. Of the couplings, 5 are too small to tell from none, and taken as none. The fit has no separate term for one bond within that reach, at 8.13 Å, so its coupling is either missing or taken in by others. The fit misses the energies by 3.3 meV per spin, where those energies span 28 meV per spin. The spins are Np 4.0 μB, by the orders' net moments. Spin–orbit coupling is left out, and the functional describes the f moments of Np badly, so what follows may be far from the truth.", "The chief couplings in meV, each with the first atom's number of such neighbours: Np–Np +3.73 (2 at 4.06 Å), +4.27 (4 at 7.03 Å).", "All of one atom's couplings add up to: Np +24.5 meV.", "In the model this order is stable against every small turn, so no spiral, canting or other order lies lower.", "In a classical Monte Carlo (UppASD) it orders at 53 K, against 95 K in mean field. In one direction its order has next to no stiffness, since its layers or chains are hardly coupled or since couplings cancel, and a lone layer or chain of such spins never quite orders. So the Monte Carlo's figure is only an estimate: the temperature at which the order spreads across the finite sample that was simulated, or across one of its layers. Whether and where the real crystal orders would depend on its anisotropy and on quantum fluctuations, which are left out. The Curie–Weiss temperature is +95 K for these classical spins.", "Magnons, by UppASD's linear spin-wave theory without anisotropy: their band is 25 meV wide, and some spins twist almost freely, at least in one direction, so no stiffness is given for the long waves.", "The remaining notes are on the crystal's structure and ground state.", "The magnetic order is undecided, since the lowest states are too close to rank with confidence.", "The gap depends on the order: in r²SCAN+rVV10 and on the same k-points, another state, with opposed spins and no net moment, has a gap that is 0.12 eV wider."]}, "run_times": {"this_property": ["r²SCAN+rVV10 single point, 16 runs (spin-polarised): from 46 s (24 atoms, 30 k-points) to 18 min (24 atoms, 32 k-points) on 16 vCPUs (Intel Xeon), summing to 85 min.", "UppASD, classical Heisenberg Monte Carlo temperature scan with the model's ground state and spin waves (2 spins and 6 couplings per cell, supercells of some thousands of spins): 32 s on 16 vCPUs (AMD EPYC).", "Together these used 23 vCPU-hours."]}}